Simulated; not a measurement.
{"formula": "Cs4PbBr6", "space_group": "R-3c", "property": "the gap and the moments in a hybrid functional", "method": {"name": "a hybrid functional, starting from the crystal as relaxed in r²SCAN+rVV10", "program": "dft", "settings": {"hybrid": "PBE0"}, "run_in": "PBE0", "as_run": ["The DFT code calculated the crystal as relaxed in r²SCAN+rVV10, with no atom moved, in PBE0, which has 25% exact exchange at every range, with the rest of exchange and correlation from PBE."], "in_general": "Bands and any moments are made self-consistent in the hybrid from the ground state's magnetic order, with atoms held and without spin–orbit coupling. The less a crystal screens, the more exact exchange it needs. In our tests against 125 nonmagnetic solids' measured gaps, HSE06 was mostly nearer where PBE0 gave under 5 eV, which averaged 0.5 too wide. PBE0 was nearer above. Beyond 6.5 eV both fell short. The DFT code gives the levels and the moments, and our own scripts find the band edges among them.", "caveats": ["Spin–orbit coupling, which is left out, may narrow this gap. In our tests on 186 insulators with lead, pooled over methods from PBE and r²SCAN to hybrids and G₀W₀, it took 0.3 eV off the gap in the median, and up to 1.4."]}, "notes": ["The DFT code calculated the crystal as relaxed in r²SCAN+rVV10, with no atom moved, in PBE0, which has 25% exact exchange at every range, with the rest of exchange and correlation from PBE."], "structure": {"cell": {"a": 13.597, "c": 17.244}, "sites": [["Cs", "6a", 0, 0, 0.25], ["Cs", "18e", 0.3769, 0, 0.25], ["Pb", "6b", 0, 0, 0], ["Br", "36f", 0.0297, 0.1948, 0.398]], "relaxed_in": "r²SCAN+rVV10", "starting_structure": "a measured one from the Crystallography Open Database"}, "values": {"band_gap_by_PBE0_in_eV": 5.42}, "notes_on_the_results": {"notes": ["Band gap (PBE0): 5.42 eV, direct, at Γ. The valence bands are as high at the zone-boundary point k = (0, 0, 1.5), to within 0.01 eV. Spin–orbit coupling, which is left out, may narrow this gap. In our tests on 186 insulators with lead, pooled over methods from PBE and r²SCAN to hybrids and G₀W₀, it took 0.3 eV off the gap in the median, and up to 1.4. r²SCAN+rVV10's own gap is 4.20 eV, and direct. Here k is in the reciprocal axes of the conventional cell."]}, "run_times": {"this_calculation": ["PBE0 single point (22 atoms, 2×2×2 k-mesh): 17 s on 32 vCPUs (AMD EPYC)."]}}